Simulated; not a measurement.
{"formula": "MgV2I6", "space_group": "C2/m", "property": "magnetic ordering temperature, exchange couplings and magnons", "method": {"name": "r²SCAN+U+rVV10 (U = 1 eV on V) fit to collinear orders' energies, with a classical Monte Carlo", "program": "The DFT code and UppASD 6.0.2", "known_error": "On oxides and fluorides with a U it was mostly too low, and came within a quarter of the measured ordering temperature for 7 of 9 in our first test but only 1 of 11 in a second, where it gave 0.1 to 2 times the measured one, and it was far too high for a ferromagnetic iodide."}, "notes": ["The couplings are from the energies of collinear orders, with the relaxed crystal held. 19 runs were made, in cells of up to 18 atoms. The k-meshes have 18 to 36 points.", "The magnons are from linear spin-wave theory without anisotropy.", "The Curie–Weiss temperature is much rougher than an ordering temperature, and can have the wrong sign where couplings compete.", "A coupling's neighbours are the number of such pairs that an atom of its first site has, on average.", "With the same couplings, quantum spins S would have mean-field and Curie–Weiss temperatures (S + 1)/S times as large as these classical ones.", "With a U the couplings and magnons may still be too strong. Classical spins order too low, which can hide that in the temperature.", "The values leave out spin–orbit coupling.", "The remaining notes are on the crystal's structure and ground state.", "In our tests on five chlorides and bromides, the gap in r²SCAN with a U was up to 1.5 eV too narrow.", "r²SCAN+U+rVV10 can choose the wrong magnetic order, or give one to a crystal that really has none."], "caution": "Some of these results are doubtful; see the notes after them.", "structure": {"cell": {"a": 18.047, "b": 4.116, "c": 8.313, "beta": 104.12}, "sites": [["Mg", "2a", 0, 0, 0], ["V", "4i", 0.3335, 0, 0.6668], ["I", "4i", 0.1662, 0, 0.0925], ["I", "4i", 0.1699, 0, 0.5748], ["I", "4i", 0.4974, 0, 0.7512]], "relaxed_in": "r²SCAN+U+rVV10 (U = 1 eV on V)", "starting_structure": "a calculated one from the Alexandria database"}, "values": {"neel_temperature_K": 19, "mean_field_temperature_K": 33, "curie_weiss_temperature_K": 25, "model_keeps_the_order": true, "magnon_bandwidth_meV": 8.5, "fastest_magnon_speed_km_per_s": 1.0, "slowest_magnon_speed_km_per_s": 0.38, "mean_spins_with_what_they_induce_μB": {"V": 3.0}, "chief_couplings": [{"pair": "V–V", "distance_Å": 4.12, "neighbours": 2, "spins": "parallel", "J_meV": 1.86}, {"pair": "V–V", "distance_Å": 4.12, "neighbours": 2, "spins": "parallel", "J_meV": 1.81}, {"pair": "V–V", "distance_Å": 7.11, "neighbours": 1, "spins": "opposed", "J_meV": -0.28}, {"pair": "V–V", "distance_Å": 7.22, "neighbours": 2, "spins": "parallel", "J_meV": 0.07}, {"pair": "V–V", "distance_Å": 8.22, "neighbours": 2, "spins": "opposed", "J_meV": -0.36}, {"pair": "V–V", "distance_Å": 8.3, "neighbours": 2, "spins": "opposed", "J_meV": -0.06}]}, "ground_state": {"method": "r²SCAN+U+rVV10", "program": "dft", "energy_above_hull_meV_per_atom": 0, "magnetic_order": "antiferromagnetic"}, "notes_on_the_results": {"notes": ["They are fitted to E = −Σ J e·e over pairs of unit vectors, so a positive J favours parallel spins. There are 7 couplings, out to 8.3 Å, which take in those of longer bonds. Of the couplings, 1 is too small to tell from none, and taken as none. The fit has no separate term for 3 bonds within that reach, the shortest at 7.13 Å, so their couplings are either missing or taken in by others. The model lacks a coupling between spins two steps apart along a row of neighbours, at 8.2 Å, which no order in a merely doubled cell can show. The fit misses the energies by 0.06 meV per spin, where those energies span 6.4 meV per spin.", "All of one atom's couplings add up to: V +8.62 meV. In such a sum each counts as positive where it favours this order. In the model, parallel spins lie 1.1 meV per spin above this order, with the structure held.", "In the model this order is stable against every small turn, so no spiral, canting or other order lies lower. But the coupling that the model lacks, two steps along a row, can turn such an order into a spiral, and usually lowers the ordering temperature. So a spiral isn't ruled out for the crystal.", "In one direction its order has next to no stiffness, since its layers or chains are hardly coupled or since couplings cancel, and a lone layer or chain of such spins never quite orders. So the Monte Carlo's figure is only an estimate: the temperature at which the order spreads across the finite sample that was simulated, or across one of its layers. Whether and where the real crystal orders would depend on its anisotropy and on quantum fluctuations, which are left out."]}, "run_times": {"this_property": ["r²SCAN+U+rVV10 single point, 17 runs (18 atoms, spin-polarised): from 8 s to 32 s (both of those: 18 k-points) on 16 vCPUs, summing to 4.7 min.", "r²SCAN+U+rVV10 single point, 2 runs (9 atoms, 36 k-points, spin-polarised): 23 to 32 s each on 4 vCPUs (Intel Xeon).", "UppASD, classical Heisenberg Monte Carlo temperature scan with the model's ground state and spin waves (4 spins and 22 couplings per cell, supercells of some thousands of spins): 17 s on 16 vCPUs (Intel Xeon).", "Together these used 84 vCPU-minutes."]}}